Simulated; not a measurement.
{"formula": "Ca2Pt4AlGe3", "space_group": "P-4m2", "property": "plasma frequency and Fermi velocity", "method": {"name": "r²SCAN", "program": "The DFT code and BoltzTraP2 26.3.1", "known_error": "In our tests on 28 metals, its plasma frequencies missed the measured ones by 13% in the median and were mostly too high, most of all in the magnets Fe and FeSn, at 1.7 and 2.6 times the measured."}, "notes": ["BoltzTraP2 interpolated the bands from 702 irreducible k-points. The sums over the Fermi surface are at 300 K, without spin–orbit coupling. The plasma frequency is Drude's, unscreened. All electrons are taken to have one mean free path λ, which isn't calculated. Correlations that make electrons heavier are left out."], "structure": {"cell": {"a": 4.192, "c": 10.55}, "sites": [["Ca", "2g", 0, 0.5, 0.2493], ["Pt", "1a", 0, 0, 0], ["Pt", "1b", 0.5, 0.5, 0], ["Pt", "2g", 0, 0.5, 0.6335], ["Al", "1c", 0.5, 0.5, 0.5], ["Ge", "1d", 0, 0, 0.5], ["Ge", "2g", 0, 0.5, 0.8657]], "relaxed_in": "r²SCAN", "starting_structure": "a calculated one from the Alexandria database"}, "values": {"plasma_frequency_eV": 4.44, "rms_fermi_velocity_1e5_m_per_s": 5.12, "resistivity_times_mean_free_path_1e-16_ohm_m2": 13.3, "lowest_plasma_frequency_eV": 2.88, "highest_plasma_frequency_eV": 5.04, "resistivity_times_mean_free_path_along_best_axis_1e-16_ohm_m2": 10.1, "resistivity_times_mean_free_path_along_worst_axis_1e-16_ohm_m2": 34.9}, "ground_state": {"method": "r²SCAN", "program": "dft", "energy_above_hull_meV_per_atom": 21, "magnetic_order": "none"}, "notes_on_the_results": {"notes": ["The plasma frequency is 5.04 eV in the ab plane and 2.88 along c, with a root mean square of 4.44. On their own k-mesh, these sums have 0.53 states per eV and atom at the Fermi level.", "The resistivity times λ is 10.1 × 10⁻¹⁶ Ω m² in the ab plane and 34.9 along c, with a harmonic mean of 13.3."]}, "run_times": {"this_property": ["r²SCAN single point with band energies (10 atoms, 256 k-points, bands at 50 k-points): 26 s on 4 vCPUs (AMD EPYC).", "r²SCAN single point with band energies, 6 runs (10 atoms, 256 k-points): from 16 s (bands at 126 k-points) to 94 s (bands at 702 k-points) on 16 vCPUs, summing to 3.8 min.", "BoltzTraP2, band interpolation and Boltzmann transport, 4 runs (10 atoms, 7 bands): from 6 s (126 irreducible k-points) to 9 s (702 irreducible k-points) on 4 vCPUs (Intel Xeon), summing to 32 s.", "Together these used 64 vCPU-minutes."]}}